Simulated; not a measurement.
{"formula": "Rb2LiGaAs2", "space_group": "Ibam", "property": "refractive index and optical absorption", "method": {"name": "r²SCAN+rVV10 by independent particles, moved to HSE06's gap, without excitons, local fields, phonons or spin–orbit coupling", "program": "dft", "known_error": "In our tests on 54 crystals with direct gaps over 1.2 eV, it missed the refractive index measured below the gap by 3% on average, while Abbe numbers were about a quarter too high, and absorption near the edge was often only half the measured."}, "notes": ["The onsets share the error of HSE06's gap. In our tests on 150 semiconductors to which it gave 1 to 4 eV, HSE06 missed the measured gap by 0.3 eV on average, and was up to about 1 eV too narrow in ionic ones.", "The remaining notes are on the crystal's structure and ground state.", "The gap in r²SCAN+rVV10 is typically 20 to 30% too narrow, by our tests."], "caution": "Some of these results are doubtful; see the notes after them.", "values": {"refractive_index_at_long_wavelengths": 2.67, "electronic_permittivity": 7.12, "refractive_index_at_589_nm": 3.22, "refractive_index_at_589_nm_by_polarisation": {"along a": 3.21, "along b": 3.05, "along c": 3.39}, "birefringence_at_long_wavelengths": 0.2, "birefringence_at_589_nm": 0.347, "abbe_number": null, "onset_of_direct_absorption_at_1_per_μm_eV": 1.99, "onset_above_band_gap_eV": 0.2, "onset_of_direct_absorption_at_10_per_μm_eV": 2.37, "direct_absorption_at_589_nm_per_μm": 2.0, "efficiency_of_an_ideal_solar_cell_0.5_μm_thick_by_direct_absorption_percent": 21.3}, "structure": {"cell": {"a": 6.392, "b": 15.546, "c": 6.399}, "sites": [["Rb", "8j", 0.232, 0.1723, 0], ["Li", "4a", 0, 0, 0.25], ["Ga", "4b", 0.5, 0, 0.25], ["As", "8j", 0.2234, 0.4129, 0]], "relaxed_in": "r²SCAN+rVV10", "starting_structure": "a calculated one, made by putting other elements into a structure from the Materials Project or the Crystallography Open Database and relaxing it with the learned potential PET-OMat"}, "ground_state": {"method": "r²SCAN+rVV10", "program": "dft", "energy_above_hull_meV_per_atom": 0, "magnetic_order": "none"}, "notes_on_the_results": {"notes": ["Every transition is moved up by 0.28 eV, which makes the least direct gap 1.84 eV, as in HSE06. The band gap in HSE06 is 1.79 eV, and without phonons nothing is absorbed between the two.", "The transition across r²SCAN+rVV10's least direct gap, at Γ, is allowed: its Kane energy 2|p|²/m is 2.55 eV, as a mean over polarisations (7.6 along a, 0.00 along b and 0.00 along c). Another strong transition lies only 0.14 eV higher, and isn't counted.", "Some polarisation reaches 1 per μm at 1.87 eV, and at 2.17 eV all of them do, a spread of 0.30 eV. By axis, it is first reached at 1.87 eV along a, 2.17 eV along b and 2.01 eV along c.", "Up to 9 eV, the mean ε₂, smoothed by 0.1 eV, has a peak of 12 at 4.7 eV.", "Light of 589 nm lies above the direct gap, so the index there is the real part of a complex one, which we haven't tested and which can change fast with the wavelength. The mean index rises by 0.2324 from 656 to 486 nm, for an Abbe number of 9.6, which doesn't count, since the crystal absorbs at or near those wavelengths.", "Sunlight (AM1.5G) offers 20.0 mA/cm² above the band gap of 1.79 eV, of which a film 500 nm thick on a mirror, with no reflection at its front, absorbs 15.6 by direct transitions. With only the radiative loss of a perfect absorber with that gap, a film's efficiency would be 21.3%.", "Spin–orbit coupling, which is left out, narrows the band gap by 0.05 eV, and may move the onsets by as much."]}, "run_times": {"this_property": ["HSE06 single point with band energies (12 atoms, 64 k-points, bands at 7 k-points): 49 s on 16 vCPUs (Intel Xeon).", "r²SCAN+rVV10 single point with independent-particle optics (12 atoms, 72 k-points, 36-point k-mesh for the optics, 122 bands, k·p interpolation between the k-points): 83 s on 4 vCPUs (Intel Xeon).", "r²SCAN+rVV10 single point with independent-particle optics (12 atoms, 72 k-points, 1 k-point for the optics, 22 empty bands): 47 s on 4 vCPUs (Intel Xeon).", "Together these used 22 vCPU-minutes."]}}